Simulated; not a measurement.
{"material": "Ir₂Si on 3C-SiC(001)", "family": "contacts to silicon carbide", "design": {"semiconductor": "3C-SiC", "face": "(001)", "contact": "Ir2Si"}, "name": "Ir₂Si on 3C-SiC(001)", "semiconductor": "3C-SiC", "semiconductor_face": "(001)", "contact": "Ir2Si", "contact_structure": "Co₂Si type", "contact_space_group": "Pnma", "spin": "none, so any magnetic order is left out", "terminating_element": null, "segregated_element": null, "method": "Periodic cells of alternating semiconductor and contact, each with two interfaces and its own orientation of the contact, which takes the strain. The learned potential PET-MAD chose each cell's endings and arrangement. Our DFT code then relaxed all but the semiconductor's middle in r²SCAN (PAW, 480 eV). A barrier joins r²SCAN's Fermi level to the bulk's HSE06 band edges through the electrostatic potential in that middle, with spin–orbit coupling in the valence edge. It and the interface energy are means of the cell's two interfaces. The interface energy is against the bulk semiconductor and the strained contact, whose strain energy is the learned potential's, at the chemical potentials given, and against the pure element for any added atoms. A relaxation has settled once its forces are under 0.12 eV/Å and the next step promises under 0.03 eV, or once they are under 0.35 eV/Å and two steps have gained under 0.03 eV.", "check_against_measurements": {"summary": "This method failed its comparison with measurements on such contacts. Against 8 published barriers of cleanly laid or reacted contacts on bare 6H-SiC, it was 0.39 eV off (root mean square), and 0.18 eV too high on average. Seven more, on oxygen-covered 3C-SiC, were 0.71 eV too low. Over all 15, the difference between two contacts was 0.51 eV off, which is worse than the 0.41 eV of predicting none, and had the right sign in only 12 of 23 pairs that differ by 0.2 eV or more. Most compounds, and interface energies, are unchecked. The calculated gaps are 0.11 to 0.14 eV under the measured ones in Hara's thesis (Kyoto University). So these values are this method's, and aren't known to be a real contact's.", "properties": {}}, "notes": ["with one cell, the barrier is that of the arrangement found, and another search could give a different one", "every interface is clean and at 0 K; the search lets the outer 3 to 4 Å of each crystal mix, which for a reactive metal can take up most or all of the contact, as that may be only 11 Å thick", "the search is short and can miss the lowest arrangement, and the barriers have no image lowering or band bending", "the k-mesh is shifted to leave out the zone's centre, so states at a band's very edge aren't sampled; a negative barrier means that the Fermi level lies in the band, and its size is rough", "VASP supplied the band edges' small steps from the k-mesh to the true extrema, and the spin–orbit shift"], "electron_barrier_eV": 0.7, "hole_barrier_eV": 1.52, "hse06_band_gap_eV": 2.22, "interface_energy_J_per_m2": 0.94, "values_are": "means over the cells", "cells_without_a_result": 0, "barrier_standard_error_eV": 0.27, "barrier_standard_error_is": "from the 0.27 eV by which such a contact's cells usually scatter", "chemical_potentials_against_the_elements_eV": {"Si": -0.36, "C": -0.36, "Ir": -0.56}, "cells": [{"contact_face": "(001)", "contact_strains_percent": [6.9, -1.7], "area_angstrom2": 66.3, "formula": "C63Ir41Si95", "electron_barrier_eV": 0.7, "hole_barrier_eV": 1.52, "interface_energy_J_per_m2": 0.94, "rough_electron_barriers_at_the_semiconductors_upper_and_lower_faces_from_the_field_in_its_middle_eV": [0.51, 0.89], "k_mesh": [4, 4, 1], "largest_force_eV_per_angstrom": 0.079, "relaxation_settled": true, "thickest_mixed_layer_angstrom": 0.9, "contact_atoms": 65, "contact_atoms_over_3.6_angstrom_from_the_semiconductors": 41, "structure_from_the_learned_potential": {"lattice_angstrom": [[3.079, 6.157, 0.0], [-9.236, 3.079, 0.0], [2.137, -1.476, 35.77]], "species": ["Ir", "Ir", "Ir", "Ir", "Ir", "Si", "Si", "Si", "Ir", "Si", "Ir", "Si", "Si", "Ir", "Ir", "Ir", "Si", "Ir", "Si", "Si", "Si", "Si", "Si", "Si", "Si", "C", "C", "C", "C", "C", "C", "C", "Si", "Si", "Si", "Si", "Si", "Si", "Si", "C", "C", "C", "C", "C", "C", "C", "Si", "Si", "Si", "Si", "Si", "Si", "Si", "C", "C", "C", "C", "C", "C", "C", "Si", "Si", "Si", "Si", "Si", "Si", "Si", "C", "C", "C", "C", "C", "C", "C", "Si", "Si", "Si", "Si", "Si", "Si", "Si", "C", "C", "C", "C", "C", "C", "C", "Si", "Si", "Si", "Si", "Si", "Si", "Si", "C", "C", "C", "C", "C", "C", "C", "Si", "Si", "Si", "Si", "Si", "Si", "Si", "C", "C", "C", "C", "C", "C", "C", "Si", "Si", "Si", "Si", "Si", "Si", "Si", "C", "C", "C", "C", "C", "C", "C", "Si", "Si", "Si", "Si", "Si", "Si", "Si", "C", "C", "C", "C", "C", "C", "C", "Si", "Si", "Si", "Si", "Si", "Si", "Si", "Ir", "Si", "Si", "Ir", "Ir", "Ir", "Si", "Ir", "Ir", "Si", "Si", "Si", "Ir", "Ir", "Ir", "Ir", "Ir", "Ir", "Si", "Si", "Si", "Ir", "Ir", "Ir", "Ir", "Ir", "Ir", "Si", "Si", "Si", "Ir", "Ir", "Ir", "Ir", "Ir", "Ir", "Si", "Si", "Si", "Ir", "Ir", "Ir", "Ir", "Ir", "Ir", "Si", "Si", "Si"], "cartesian_positions_angstrom": [[0.266, 3.131, -15.06], [-4.105, 2.137, -14.95], [-4.966, 7.481, -14.855], [-4.409, 4.808, -14.387], [-0.336, 5.671, -14.375], [-7.076, 5.373, -13.956], [-1.435, 0.876, -13.648], [-2.51, 6.028, -13.541], [-1.997, 3.558, -13.454], [-8.286, 2.865, -12.973], [1.978, 4.546, -12.936], [-4.307, 3.22, -12.686], [-5.085, 6.442, -12.635], [0.249, 1.991, -12.427], [-3.343, 1.223, -12.22], [-3.271, 7.792, -12.129], [-0.325, 4.752, -12.114], [-6.105, 4.484, -12.011], [-1.568, 1.55, -10.562], [2.034, 4.626, -10.424], [-1.61, 7.665, -10.318], [-7.698, 4.644, -10.335], [-1.887, 4.624, -10.311], [-4.418, 4.612, -10.259], [-4.747, 7.709, -10.226], [1.578, 6.175, -9.386], [-1.572, 3.045, -9.326], [-7.67, 6.202, -9.298], [-1.588, 6.148, -9.219], [-4.62, 3.043, -9.21], [-7.707, 3.129, -9.206], [-4.597, 6.154, -9.174], [0.023, 6.14, -8.248], [-0.007, 3.106, -8.246], [-0.021, 0.037, -8.177], [-3.069, 3.037, -8.162], [-6.161, 6.158, -8.151], [-6.158, 3.094, -8.145], [-3.08, 6.164, -8.102], [0.003, 4.621, -7.122], [-0.008, 1.576, -7.104], [-3.064, 1.502, -7.095], [-6.17, 7.719, -7.085], [-3.074, 4.592, -7.064], [-6.161, 4.627, -7.058], [-3.082, 7.712, -7.048], [1.53, 4.623, -6.0], [-1.528, 4.613, -5.999], [-1.536, 1.541, -5.997], [-7.709, 4.63, -5.992], [-1.528, 7.689, -5.989], [-4.629, 7.709, -5.982], [-4.616, 4.613, -5.979], [-1.536, 3.078, -4.902], [-1.536, 6.151, -4.901], [-7.701, 6.165, -4.901], [1.539, 6.16, -4.903], [-4.614, 3.073, -4.896], [-4.62, 6.161, -4.898], [-7.703, 3.089, -4.897], [0.0, 0.0, -3.81], [0.0, 3.079, -3.81], [-6.157, 3.079, -3.81], [-6.157, 6.157, -3.81], [0.0, 6.157, -3.81], [-3.079, 3.079, -3.81], [-3.079, 6.157, -3.81], [0.0, 1.539, -2.721], [0.0, 4.618, -2.721], [-6.157, 4.618, -2.721], [-6.157, 7.696, -2.721], [-3.079, 1.539, -2.721], [-3.079, 4.618, -2.721], [-3.079, 7.696, -2.721], [-4.618, 7.696, -1.633], [-7.696, 4.618, -1.633], [-4.618, 1.539, -1.633], [-4.618, 4.618, -1.633], [1.539, 4.618, -1.633], [-1.539, 1.539, -1.633], [-1.539, 4.618, -1.633], [-7.696, 3.079, -0.544], [-7.696, 6.157, -0.544], [-4.618, 3.079, -0.544], [-4.618, 6.157, -0.544], [1.539, 6.157, -0.544], [-1.539, 3.079, -0.544], [-1.539, 6.157, -0.544], [-3.079, 6.157, 0.544], [-6.157, 3.079, 0.544], [0.0, 6.157, 0.544], [-3.079, 3.079, 0.544], [-6.157, 6.157, 0.544], [0.0, 0.0, 0.544], [0.0, 3.079, 0.544], [-3.079, 7.696, 1.633], [-6.157, 4.618, 1.633], [-3.079, 1.539, 1.633], [-3.079, 4.618, 1.633], [-6.157, 7.696, 1.633], [0.0, 1.539, 1.633], [0.0, 4.618, 1.633], [-1.539, 4.618, 2.721], [-4.618, 1.539, 2.721], [1.539, 4.618, 2.721], [-1.539, 1.539, 2.721], [-4.618, 4.618, 2.721], [-4.618, 7.696, 2.721], [-7.696, 4.618, 2.721], [-1.539, 6.157, 3.81], [-4.618, 3.079, 3.81], [1.539, 6.157, 3.81], [-1.539, 3.079, 3.81], [-4.618, 6.157, 3.81], [-7.696, 3.079, 3.81], [1.539, 3.079, 3.81], [0.0, 3.083, 4.908], [0.004, 6.15, 4.892], [-6.16, 6.16, 4.896], [-0.002, -0.009, 4.898], [-3.075, 3.08, 4.905], [-3.079, 6.161, 4.895], [-6.157, 3.072, 4.902], [-6.15, 4.62, 5.979], [-0.007, 1.526, 5.98], [-3.082, 1.521, 5.981], [-3.067, 4.637, 5.994], [-6.167, 7.689, 6.001], [0.02, 4.633, 6.005], [-3.095, 7.685, 6.009], [-7.696, 4.608, 7.049], [-4.613, 4.637, 7.062], [-1.533, 7.672, 7.068], [-1.547, 1.508, 7.076], [-1.516, 4.646, 7.084], [-4.652, 7.684, 7.105], [1.55, 4.626, 7.133], [-1.536, 3.085, 8.08], [-4.604, 3.087, 8.106], [-7.723, 3.076, 8.145], [-7.706, 6.128, 8.152], [-1.524, 6.173, 8.226], [-4.641, 6.135, 8.222], [1.553, 6.148, 8.264], [-3.061, 3.062, 9.123], [-6.152, 3.006, 9.125], [-0.036, 2.836, 9.234], [-6.21, 6.038, 9.267], [-3.083, 6.208, 9.321], [0.065, 0.409, 9.348], [0.006, 6.221, 9.404], [-2.602, 1.854, 11.029], [-2.73, 4.506, 11.074], [-6.464, 4.194, 11.105], [-3.002, 7.84, 11.076], [-0.392, 4.102, 11.142], [-6.735, 6.644, 11.418], [1.338, 5.682, 11.485], [-8.559, 3.028, 11.686], [-4.535, 3.663, 12.469], [0.045, 2.251, 12.509], [-4.72, 6.807, 12.416], [-1.116, 7.44, 12.561], [-2.717, 5.772, 13.098], [-6.987, 4.785, 13.318], [-1.564, 0.734, 13.402], [-6.598, 2.18, 13.868], [-2.127, 3.281, 13.91], [1.629, 4.266, 13.919], [-4.506, 3.94, 14.784], [-0.519, 4.849, 14.758], [-5.707, 8.986, 14.69], [-0.97, 7.166, 14.88], [0.178, 2.164, 15.05], [-5.153, 6.246, 14.865], [-6.719, 4.066, 16.001], [-2.73, 5.14, 16.002], [1.401, 6.104, 16.064], [-3.151, 7.513, 16.163], [-2.107, 2.342, 16.134], [-7.206, 6.471, 16.212], [-4.356, 2.93, 16.923], [-0.335, 3.995, 17.029], [-5.411, 8.1, 16.96], [-0.801, 6.568, 17.7], [0.263, 1.382, 17.719], [-4.937, 5.531, 17.668], [-6.722, 3.856, 18.495], [-2.595, 4.933, 18.451], [1.454, 5.942, 18.518], [-3.217, 7.662, 18.631], [-2.112, 2.501, 18.622], [-7.364, 6.611, 18.664], [-4.407, 3.648, 19.623], [-0.509, 4.761, 19.769], [-5.658, 8.711, 19.776], [-1.057, 7.452, 19.959], [-0.022, 2.317, 19.936], [-5.055, 6.407, 19.923]]}, "structure_relaxed_in_r2scan": {"lattice_angstrom": [[3.079, 6.157, 0.0], [-9.236, 3.079, 0.0], [2.11, -1.512, 35.741]], "species": ["Ir", "Ir", "Ir", "Ir", "Ir", "Si", "Si", "Si", "Ir", "Si", "Ir", "Si", "Si", "Ir", "Ir", "Ir", "Si", "Ir", "Si", "Si", "Si", "Si", "Si", "Si", "Si", "C", "C", "C", "C", "C", "C", "C", "Si", "Si", "Si", "Si", "Si", "Si", "Si", "C", "C", "C", "C", "C", "C", "C", "Si", "Si", "Si", "Si", "Si", "Si", "Si", "C", "C", "C", "C", "C", "C", "C", "Si", "Si", "Si", "Si", "Si", "Si", "Si", "C", "C", "C", "C", "C", "C", "C", "Si", "Si", "Si", "Si", "Si", "Si", "Si", "C", "C", "C", "C", "C", "C", "C", "Si", "Si", "Si", "Si", "Si", "Si", "Si", "C", "C", "C", "C", "C", "C", "C", "Si", "Si", "Si", "Si", "Si", "Si", "Si", "C", "C", "C", "C", "C", "C", "C", "Si", "Si", "Si", "Si", "Si", "Si", "Si", "C", "C", "C", "C", "C", "C", "C", "Si", "Si", "Si", "Si", "Si", "Si", "Si", "C", "C", "C", "C", "C", "C", "C", "Si", "Si", "Si", "Si", "Si", "Si", "Si", "Ir", "Si", "Si", "Ir", "Ir", "Ir", "Si", "Ir", "Ir", "Si", "Si", "Si", "Ir", "Ir", "Ir", "Ir", "Ir", "Ir", "Si", "Si", "Si", "Ir", "Ir", "Ir", "Ir", "Ir", "Ir", "Si", "Si", "Si", "Ir", "Ir", "Ir", "Ir", "Ir", "Ir", "Si", "Si", "Si", "Ir", "Ir", "Ir", "Ir", "Ir", "Ir", "Si", "Si", "Si"], "cartesian_positions_angstrom": [[0.33, 3.227, -15.088], [-4.085, 2.157, -14.97], [-4.989, 7.522, -14.828], [-4.439, 4.817, -14.375], [-0.377, 5.704, -14.339], [-7.05, 5.442, -13.953], [-1.462, 0.893, -13.617], [-2.566, 6.024, -13.52], [-2.005, 3.51, -13.545], [-8.284, 2.883, -12.943], [1.931, 4.582, -12.937], [-4.321, 3.216, -12.69], [-5.127, 6.497, -12.598], [0.276, 2.022, -12.442], [-3.342, 1.258, -12.193], [-3.264, 7.814, -12.11], [-0.376, 4.774, -12.104], [-6.108, 4.493, -12.025], [-1.555, 1.556, -10.55], [2.031, 4.613, -10.417], [-1.614, 7.665, -10.297], [-7.698, 4.631, -10.334], [-1.9, 4.637, -10.282], [-4.419, 4.608, -10.254], [-4.769, 7.677, -10.203], [1.583, 6.173, -9.384], [-1.57, 3.047, -9.323], [-7.668, 6.181, -9.3], [-1.59, 6.155, -9.204], [-4.62, 3.043, -9.208], [-7.701, 3.117, -9.213], [-4.594, 6.134, -9.155], [0.023, 6.139, -8.242], [-0.006, 3.1, -8.243], [-0.018, 0.029, -8.175], [-3.071, 3.031, -8.155], [-6.162, 6.142, -8.142], [-6.156, 3.09, -8.142], [-3.08, 6.161, -8.086], [0.006, 4.617, -7.12], [-0.005, 1.568, -7.1], [-3.062, 1.501, -7.086], [-6.168, 7.71, -7.084], [-3.074, 4.588, -7.057], [-6.16, 4.617, -7.049], [-3.084, 7.712, -7.041], [1.533, 4.618, -6.002], [-1.527, 4.61, -5.998], [-1.533, 1.538, -5.995], [-7.708, 4.625, -5.989], [-1.528, 7.687, -5.986], [-4.63, 7.706, -5.979], [-4.614, 4.609, -5.974], [-1.534, 3.076, -4.899], [-1.536, 6.149, -4.899], [-7.7, 6.162, -4.899], [1.54, 6.156, -4.902], [-4.613, 3.07, -4.892], [-4.619, 6.159, -4.895], [-7.704, 3.086, -4.894], [0.0, 0.0, -3.81], [0.0, 3.079, -3.81], [-6.157, 3.079, -3.81], [-6.157, 6.157, -3.81], [0.0, 6.157, -3.81], [-3.079, 3.079, -3.81], [-3.079, 6.157, -3.81], [0.0, 1.539, -2.721], [0.0, 4.618, -2.721], [-6.157, 4.618, -2.721], [-6.157, 7.696, -2.721], [-3.079, 1.539, -2.721], [-3.079, 4.618, -2.721], [-3.079, 7.696, -2.721], [-4.618, 7.696, -1.633], [-7.696, 4.618, -1.633], [-4.618, 1.539, -1.633], [-4.618, 4.618, -1.633], [1.539, 4.618, -1.633], [-1.539, 1.539, -1.633], [-1.539, 4.618, -1.633], [-7.696, 3.079, -0.544], [-7.696, 6.157, -0.544], [-4.618, 3.079, -0.544], [-4.618, 6.157, -0.544], [1.539, 6.157, -0.544], [-1.539, 3.079, -0.544], [-1.539, 6.157, -0.544], [-3.079, 6.157, 0.544], [-6.157, 3.079, 0.544], [0.0, 6.157, 0.544], [-3.079, 3.079, 0.544], [-6.157, 6.157, 0.544], [0.0, 0.0, 0.544], [0.0, 3.079, 0.544], [-3.079, 7.696, 1.633], [-6.157, 4.618, 1.633], [-3.079, 1.539, 1.633], [-3.079, 4.618, 1.633], [-6.157, 7.696, 1.633], [0.0, 1.539, 1.633], [0.0, 4.618, 1.633], [-1.539, 4.618, 2.721], [-4.618, 1.539, 2.721], [1.539, 4.618, 2.721], [-1.539, 1.539, 2.721], [-4.618, 4.618, 2.721], [-4.618, 7.696, 2.721], [-7.696, 4.618, 2.721], [-1.539, 6.157, 3.81], [-4.618, 3.079, 3.81], [1.539, 6.157, 3.81], [-1.539, 3.079, 3.81], [-4.618, 6.157, 3.81], [-7.696, 3.079, 3.81], [1.539, 3.079, 3.81], [0.0, 3.085, 4.906], [0.005, 6.153, 4.892], [-6.16, 6.162, 4.893], [-0.001, -0.008, 4.898], [-3.074, 3.082, 4.902], [-3.079, 6.162, 4.895], [-6.157, 3.072, 4.9], [-6.148, 4.622, 5.972], [-0.008, 1.53, 5.98], [-3.081, 1.526, 5.981], [-3.065, 4.638, 5.99], [-6.165, 7.689, 5.996], [0.023, 4.635, 6.0], [-3.089, 7.687, 6.01], [-7.694, 4.614, 7.04], [-4.611, 4.638, 7.055], [-1.531, 7.676, 7.071], [-1.546, 1.517, 7.074], [-1.511, 4.648, 7.078], [-4.65, 7.688, 7.099], [1.554, 4.628, 7.128], [-1.532, 3.097, 8.079], [-4.605, 3.093, 8.118], [-7.715, 3.082, 8.13], [-7.704, 6.133, 8.149], [-1.521, 6.175, 8.228], [-4.632, 6.129, 8.221], [1.559, 6.153, 8.252], [-3.053, 3.065, 9.115], [-6.162, 3.031, 9.134], [-0.037, 2.852, 9.246], [-6.211, 6.039, 9.258], [-3.076, 6.197, 9.322], [0.072, 0.425, 9.33], [0.022, 6.234, 9.384], [-2.596, 1.854, 11.019], [-2.683, 4.454, 11.087], [-6.417, 4.246, 11.077], [-3.071, 7.807, 11.073], [-0.33, 4.115, 11.202], [-6.692, 6.684, 11.409], [1.377, 5.718, 11.424], [-8.56, 3.046, 11.65], [-4.551, 3.619, 12.443], [-0.013, 2.224, 12.538], [-4.719, 6.794, 12.492], [-1.166, 7.423, 12.472], [-2.683, 5.723, 13.061], [-7.038, 4.77, 13.284], [-1.604, 0.694, 13.388], [-6.589, 2.187, 13.878], [-2.176, 3.238, 13.934], [1.562, 4.225, 13.874], [-4.535, 3.992, 14.755], [-0.564, 4.864, 14.754], [-5.738, 8.985, 14.672], [-0.957, 7.194, 14.809], [0.158, 2.163, 15.048], [-5.186, 6.269, 14.842], [-6.739, 4.05, 16.021], [-2.741, 5.166, 15.979], [1.369, 6.077, 16.062], [-3.153, 7.508, 16.157], [-2.12, 2.289, 16.147], [-7.232, 6.445, 16.179], [-4.374, 2.93, 16.892], [-0.377, 4.004, 17.01], [-5.417, 8.121, 16.934], [-0.826, 6.581, 17.668], [0.244, 1.401, 17.705], [-4.947, 5.543, 17.669], [-6.736, 3.829, 18.472], [-2.627, 4.9, 18.416], [1.478, 5.955, 18.506], [-3.236, 7.653, 18.62], [-2.128, 2.507, 18.599], [-7.369, 6.652, 18.604], [-4.434, 3.61, 19.6], [-0.54, 4.814, 19.764], [-5.621, 8.757, 19.78], [-1.083, 7.431, 19.922], [-0.002, 2.412, 19.877], [-5.076, 6.464, 19.905]]}}], "notes_on_the_results": {"notes": ["the chemical potentials given are in the middle of the range that the two crystals allow; the search could add or remove atoms at those, as if from a reservoir, and the interface energy includes what that gained; had the two crystals been their only source, with pure elements left over, the same cells would give about 1.4 J/m², or less if those elements reacted in turn"]}, "run_times": ["structure search with the learned potential PET-MAD (199 atoms): 1,067 s on 16 vCPUs (Intel Xeon).", "r²SCAN relaxation in our DFT code (199 atoms): 217 s on 16 vCPUs (AMD EPYC).", "r²SCAN single point in our DFT code (199 atoms): 914 s on 16 vCPUs (AMD EPYC)."]}